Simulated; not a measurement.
{"formula": "CsPbFe2Cl8", "space_group": "P-1", "property": "orbital make-up of the electronic states", "method": {"name": "r²SCAN+U+rVV10 (U = 2.5 eV on Fe), with Löwdin's projections of the states", "program": "our DFT code", "known_error": "In our tests on eleven compounds of Cr to Ni, VASP's U, which acts on other orbitals than our DFT code's, gave the d states 1 to 9 points more of the valence edge, in one made the lowest empty state another band's, and moved the d states' centre up by up to 0.4 eV and the anion's p down by up to 0.6 in the five where those were compared, while another choice of orbitals often changes a share by 10 to 60% of itself."}, "notes": ["Our DFT code projects the states on free atoms' orbitals, made orthogonal by Löwdin's method, and our own script averages over energy, so counts and shares are approximate.", "A shell's centre is the mean energy of the middle 80% of its filled states, over all its element's atoms, and its marks are the means around their 10% and 90% points. Its count includes its share of the bonds, so a formally empty shell has one too.", "Energies are from the Fermi level, and states are counted down to −12 eV, or −17 for Cs 5p, Pb 6s, Pb 6p and Cl 3p. A shell may have gaps between its marks, so its centre is a mean and needn't be a level. Weight in a distant band can pull a mark far out, and the centre too.", "The U lowers the filled states of the shell that it acts on and raises the empty ones, so these figures depend on its size.", "Densities of states are of both spins, and are converged to about 5%, except beside narrow peaks and in dips. Those at the Fermi level are averaged over about 0.1 eV, so beside a steep edge they take in its tail.", "The empty d shell of Cs isn't projected on, though those of Ca, Sr and Ba are. So the other atoms' figures take in part of that weight, and can read up to about a fifth higher than they would beside one of those three.", "The rest of the states lies in shells that aren't named, such as most elements' outer s, or in no orbital, as between the atoms. Most metals' empty p shells aren't projected on, so their neighbours' counts and shares take in part of that weight.", "These states are calculated without spin–orbit coupling, which would split Cs 5p and Pb 6p.", "The remaining notes are on the crystal's structure and ground state.", "r²SCAN+U+rVV10 can choose the wrong magnetic order, or give one to a crystal that really has none.", "With a U, an order of the d orbitals can distort a crystal far more than it really does."], "caution": "The crystal's structure or ground state is in some doubt; see the notes after the results.", "structure": {"cell": {"a": 6.106, "b": 6.364, "c": 10.18, "alpha": 82.88, "beta": 81.07, "gamma": 72.28}, "sites": [["Cs", "1a", 0, 0, 0], ["Pb", "1b", 0, 0, 0.5], ["Fe", "2i", 0.4282, 0.4009, 0.2778], ["Cl", "2i", 0.1798, 0.6919, 0.7205], ["Cl", "2i", 0.2884, 0.7762, 0.2748], ["Cl", "2i", 0.299, 0.2753, 0.4848], ["Cl", "2i", 0.3787, 0.2829, 0.0914]], "relaxed_in": "r²SCAN+U+rVV10 (U = 2.5 eV on Fe)", "starting_structure": "a calculated one from the Alexandria database"}, "values": {"filled_shells": {"Cs 5p": {"electrons_per_atom": 6.0, "centre_eV": -7.47, "lower_mark_eV": -7.5, "upper_mark_eV": -7.2}, "Pb 6s": {"electrons_per_atom": 2.0, "centre_eV": -7.14, "lower_mark_eV": -8.7, "upper_mark_eV": -1.6}, "Pb 6p": {"electrons_per_atom": 1.2, "centre_eV": null, "lower_mark_eV": null, "upper_mark_eV": -2.8}, "Fe 3d": {"electrons_per_atom": 6.0, "centre_eV": -5.51, "lower_mark_eV": -6.7, "upper_mark_eV": -1.5}, "Cl 3p": {"electrons_per_atom": 5.6, "centre_eV": -2.97, "lower_mark_eV": -4.8, "upper_mark_eV": -1.9}}, "states_at_the_fermi_level_per_eV_per_atom": 0.63, "mean_states_per_eV_per_atom_in_ranges_from_the_fermi_level": {"−1.5 to 0 eV": 0.12, "−0.3 to 0 eV": 0.28, "0 to 0.3 eV": 0.27, "0 to 1.5 eV": 0.055}, "shares_at_the_fermi_level_percent": {"Fe 3d": 80, "Cl 3p": 18, "Pb 6p": 1, "the rest": 1}, "states_at_the_fermi_level_per_eV_per_atom_of_its_element": {"Pb 6s": 0.025, "Pb 6p": 0.07, "Fe 3d": 3.02, "Cl 3p": 0.17}}, "ground_state": {"method": "r²SCAN+U+rVV10", "program": "our DFT code", "energy_above_hull_meV_per_atom": 102, "magnetic_order": "ferromagnetic", "kind_of_order_is_decided_in_this_method": false}, "notes_on_the_results": {"notes": ["Part of Pb 6p lies far down, among the s bands, which pull its lower mark down to −15.5 eV, and can pull its centre too, which comes out at −5.78 eV, so neither is given as a value.", "Within 1.5 eV of the Fermi level the density of states, per eV and atom and averaged over about 0.1 eV, is highest (0.63) at the Fermi level. It stays above half of that from −0.13 to +0.13 eV. Unaveraged, it is under 0.002, as in a gap or a very light band, from about +0.17 to +1.62 eV.", "The remaining notes are on the crystal's structure and ground state.", "The crystal's relaxation began in space group C2/m with 12 atoms in the primitive cell, and didn't keep that symmetry.", "The magnetic order is undecided, since an order that lay near or below parallel spins in rougher runs has no final run on this structure.", "The electrons with a U may settle in several states, and this is the lowest that a search found in this cell.", "The ground state's Fermi level lies about 0.2 eV above a gap of about 1.1 eV, with 1 electron between them for every 12 atoms, and about 0.1 eV below a gap of about 1.5 eV, with 1 hole between them for every 12 atoms.", "The crystal comes out as a metal with its U, which suits insulators: a U favours moments, and an order of charges or orbitals that would open a gap can be missed."]}, "run_times": {"this_property": ["Our DFT code, r²SCAN+U+rVV10 single point with density of states (24 atoms, 72 k-points, 462-point k-mesh for the density of states, spin-polarised): 11 min on 16 vCPUs (Intel Xeon)."]}}